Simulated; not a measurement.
{"step": "Si2H6* + Cl* → SiH3SiH2* + HCl*", "face": "HfSi(210)", "about": "Part of a network of reactions for the thermal atomic layer deposition of HfSi on itself. The slab was cut from the crystal at rev-vdW-DF2's lattice (a = 6.878, b = 3.778, c = 5.234 Å), and is 6.0 Å thick, with its lowest 42% of atoms held and Si outermost. In rev-vdW-DF2 it had the lowest surface energy of 39 endings of 9 low-index faces that aren't polar, each in its smallest cell, at chemical potentials midway between those of the film's equilibria with its two neighbouring solids. In rev-vdW-DF2's tests of this slab with Cl, CO and an adatom, a finer k-mesh than the energies' moved an energy of adsorption by up to 0.004 eV (0.2%), a wider cell (where the site was the same) by 0.009 eV (0.5%), and more held layers by 0.07 eV (4.1%), where the percentages are of those energies' mean size.", "method": "Plane-wave PAW DFT in our DFT code. rev-vdW-DF2 made the structures and vibrations, from starts that learned potentials proposed, and r²SCAN+rVV10, optB88-vdW and RPBE are single points on those structures. optB88-vdW is close kin to rev-vdW-DF2, so their agreement shows little, and RPBE has no dispersion, so it binds large fragments too weakly. A star marks what is adsorbed. Each fragment is alone in its cell on a clean face, where a film that grows is crowded and rough. Energies are electronic, with no zero-point energy unless they say so. The slab is Hf24Si24, with its lowest 20 atoms held, in a cell of 1.07 nm² by 25 Å, with a dipole correction. Its k-mesh is 2×2 shifted for structures and 3×3 for energies, which are extrapolated from a Gaussian smearing of 0.2 eV. Each energy had a search for lower electronic states. rev-vdW-DF2's also tested for a magnet, and the other methods have spin only where it found one. Reactants and products are each at their lowest found, and apart, from runs that aren't among those timed here. For a metal complex that any cycle doses, a whole silane, H2, O2, O3 and N2O, that is only among the forms in which it lands from the gas.", "search": "The learned potential PET-MAD began 36 scans and 80 guesses with the bonds half made, and refined the lowest.", "known_errors": ["Against 9 binding energies of H, O and small molecules on Ru, Rh and Ir, derived from measurements, the mean absolute error was 0.33 eV (29% of the mean size) in rev-vdW-DF2, 0.49 (43%) in r²SCAN+rVV10, 0.33 (29%) in optB88-vdW and 0.29 (25%) in RPBE. In rev-vdW-DF2, all of them were too strong. RPBE's error is mostly that of NH₃ and two alkanes, which it binds too weakly or not at all. In rev-vdW-DF2, 7 differences between them of over 0.2 eV (0.61 on average) were 25% off, and 100% had the right sign. So rev-vdW-DF2 missed our pass mark (0.2 eV and 25%, with differences under 50% off and 85% right in sign). Trends between faces are barely tested. No measured case had a halogen, a precursor or a large ligand, or was on Mo or a compound.", "A random 162 steps were searched again on PET-MAD alone, about three times as hard and from another seed. In rev-vdW-DF2 its top was over 0.1 eV lower (about 14% of a typical barrier) in 24, and that much higher in 11. Only 10 of the lower ones were converged saddles that lead to the products, and those were at most 0.5 eV lower.", "As a test of the program alone, VASP made r²SCAN+rVV10 single points on the same structures for 1099 steps of smaller fragments without spin. Its barriers differed from our DFT code's by a mean 0.004 eV (0.6% of their mean size), and by at most 0.03."], "outcome": "Its barrier is unknown, which doesn't show that the step is slow. The search with the potential found no path from these reactants to these products.", "notes": ["HCl* has no energy, as it relaxed to Cl* + H*."], "run_times": ["a search for a fragment's poses with the learned potential PET-MAD (56 atoms): 236 s on 16 vCPUs (AMD EPYC).", "a search for a step's saddles with the learned potential PET-MAD (57 atoms): 1,308 s on 16 vCPUs (AMD EPYC)."]}